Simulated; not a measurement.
{"formula": "Ge", "space_group": "P6_3/mmc", "property": "point defect", "of": {"defect": "Sb on Ge's site", "site": ["Ge", "4f", "1/3", "2/3", 0.1559]}, "method": {"name": "HSE06 supercell at one k-point, with the atoms held where r²SCAN left them after a search in PBEsol, and corrected for its size", "program": "VASP 6.6.1, with our DFT code for the band gap and the permittivities, and pydefect 0.10.1 for the correction", "known_error": "Twenty donors' levels were 0.13 eV from measured ones on average, but the eight deeper than 0.1 eV were 0.3 off and the worst 1.2."}, "notes": ["Only the nearest neighbours are listed, so longer bonds may be left out.", "A shallow level's depth isn't the hybrid's own, since the model takes its mass and permittivity from the study in r²SCAN."], "caution": "Some of these results are doubtful; see the notes after them.", "structure": {"cell": {"a": 4.004, "c": 13.144}, "sites": [["Ge", "4e", 0, 0, 0.0932], ["Ge", "4f", "1/3", "2/3", 0.1559]], "relaxed_in": "r²SCAN", "starting_structure": "a calculated one from the Materials Project"}, "values": {"host_band_gap_eV": 0.57, "stable_charges": [1, 0], "transition_levels": [{"charges": "+1/0", "above_valence_band_eV": 0.57, "below_conduction_band_eV": 0.0, "kind": "shallow donor"}]}, "measured": ["Measured on Ge (Fd-3m): defect level below the conduction band 9.6 meV (for Sb, donor, approximate).", "Measured on Ge (phase not stated): defect level below the conduction band 9.6 meV (for Sb, 9 K, donor, optical absorption).", "Measured on Ge (Fd-3m): defect level below the conduction band 0.01 eV (for Sb, 298 K, donor).", "Measured on Ge (Fd-3m): defect level below the conduction band 9.6 meV (for Sb, donor ground state).", "Measured on Ge (phase not stated): defect level below the conduction band 9.6 meV, or 0.0096 eV (for Sb, 9 K, donor, optical absorption)."], "ground_state": {"method": "r²SCAN", "program": "our DFT code", "energy_above_hull_meV_per_atom": 8, "magnetic_order": "none"}, "notes_on_the_results": {"notes": ["Charges from +1 to −1 were calculated, in a supercell of 56 atoms whose images lie 10.6 Å apart. There, at one mean-value k-point, away from Γ, VASP relaxed ten defect structures with PBEsol, and then, with r²SCAN, the best at each charge that the defect held. A relaxation stops, often at its first step in the second functional, once it is predicted to gain under 4 meV more in the first or 8 meV in the second, and that gain is counted. One that runs out of steps may have up to 50 meV left. The size correction (after Kumagai and Oba) uses a static permittivity of 14.6 to 15.7 by axis, from our DFT code's perturbation theory with r²SCAN. That functional gives this crystal a direct gap of only 0.27 eV, so the permittivity is a rough one, from a coarse k-mesh that avoids the points of high symmetry. Of two sites it is on the one that is lowest at a charge of +1, by 0.03 eV in PBEsol. Its other charges were started only there, and on another site its levels may differ.", "VASP then ran HSE06 on two of the defect's structures and on the perfect cell, with the atoms held. Those are the states that were stable in r²SCAN or might become so, and the hybrid hasn't tested any other charge. The valence-band top is the perfect cell's highest level, moved by r²SCAN's step from its k-point to the true top, and the gap of 0.6 eV is HSE06's by our DFT code.", "As the Fermi level rises through the gap, the defect's charge goes from +1 to 0. (+1/0) is shallow: no deeper state of its electron was found, and a hydrogen-like model with a calculated band mass of 0.13 free-electron masses binds it by under 0.01 eV. No negative state was found to be stable in the gap.", "Counting from the valence-band top, the study from r²SCAN's energies, in the same gap, has (+1/0) shallow, under 0.01 eV from the conduction-band bottom by a hydrogen-like model.", "At a charge of +1, it has 4 Ge at 2.63 Å, where Ge had 4 Ge at 2.46 Å.", "In HSE06 some of the charge is in a band at a charge of 0, so that state is left out.", "At a charge of −1 the extra electrons spread widely from each of the search's usual starting structures that settled in PBEsol, whose conduction band lies too low. So three distorted starting structures were relaxed again at a k-point where that band lies 0.62 eV higher. The lowest structure that kept those electrons localised was relaxed in r²SCAN at the usual k-point, but gave no such state there. A DX centre isn't ruled out.", "These further numbers aren't settled. A state at a charge of 0 isn't counted, since some of the charge is in a band. If it is counted, then by HSE06's own states, at +1 and 0, (+1/0) lies 0.14 eV inside the conduction band. The energy of so spread an electron depends on the cell. At its one k-point, the perfect crystal's lowest empty level lies 0.41 eV above the conduction-band bottom, and the electron gains up to 0.10 eV by exchange with itself.", "The remaining notes are on the crystal's structure and ground state.", "Another structure of this formula, a measured one (COD 9011999) in space group Fd-3m, lies 7 meV per atom below the crystal.", "In r²SCAN, a gap as narrow as this crystal's is often half the real one, or less."]}, "run_times": {"this_property": ["Our DFT code, r²SCAN single point (8 atoms, 72 k-points): 5 s on 4 vCPUs (AMD EPYC).", "Our DFT code, HSE06 single point with band energies, 2 runs (8 atoms, 98 k-points): 35 s (bands at 1 k-point) and 49 s (bands at 3 k-points) on 16 vCPUs (AMD EPYC).", "Our DFT code, r²SCAN single point with band energies (8 atoms, 147 k-points, bands at 4 k-points): 6 s on 4 vCPUs (AMD EPYC).", "Our DFT code, r²SCAN DFPT permittivity and Born charges with their ground state (8 atoms, 72 k-points): 4.7 min on 4 vCPUs (AMD EPYC).", "Our DFT code, r²SCAN DFPT Γ-point phonons with their ground state (8 atoms, 72 k-points): 3.4 min on 16 vCPUs (AMD EPYC).", "pydefect, finite-size charge corrections, 11 runs: 2 to 3 s each on 4 vCPUs, summing to 27 s.", "Its runs, timed or not, include those on the perfect crystal, and the semilocal search for the defect's structures."]}}